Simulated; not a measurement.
{"formula": "(NH4)(N3O4)", "space_group": "P2_1/c", "property": "relaxed structure and formation energy", "method": {"name": "r²SCAN+rVV10", "program": "dft", "known_error": "On molecular and organic crystals with hydrogen in our tests, none with a Hubbard U, it put 14 formation energies 0.1 eV per atom below their measured enthalpies, and made volumes 5% too small, on average. Its competing phases and elements may have used any of our builds. Put on one zero, their energies agreed within 0.13 meV per atom in nine of ten, but about one magnetic run in fifty ended in another state."}, "notes": ["The hull is built from a list of measured and predicted phases of these elements, in the same method. Most of those were relaxed by a learned potential and then loosely by DFT, which in a few left the potential's cell as it was.", "The formation energy leaves out zero-point energy, which matters with so much hydrogen, and in our tests those of compounds rich in N–H bonds lay 0.06 to 0.19 eV per atom below their measured enthalpies.", "The cohesive energy is relative to free atoms, and not to free molecules.", "A label such as N1 counts that element's sites, in the structure's order.", "The formation energy is relative to N₂ molecules, H₂ molecules and O₂ molecules.", "Our list of phases has no other structure of this formula, so none was compared.", "In a crystal of molecules, the gap in r²SCAN+rVV10 was typically 35 to 45% narrower than by G₀W₀ in our tests."], "structure": {"cell": {"a": 6.939, "b": 11.337, "c": 5.503, "beta": 100.45}, "sites": [["N", "4e", 0.099, 0.1238, 0.1009], ["N", "4e", 0.2693, 0.6205, 0.9652], ["N", "4e", 0.2961, 0.1052, 0.1407], ["N", "4e", 0.3816, 0.1295, 0.9436], ["H", "4e", 0.1715, 0.6884, 0.9633], ["H", "4e", 0.191, 0.5437, 0.9246], ["H", "4e", 0.3543, 0.6164, 0.1383], ["H", "4e", 0.3528, 0.6343, 0.8319], ["O", "4e", 0.0151, 0.1948, 0.9489], ["O", "4e", 0.0145, 0.0691, 0.2459], ["O", "4e", 0.2974, 0.1301, 0.7283], ["O", "4e", 0.436, 0.6418, 0.4974]], "relaxed_in": "r²SCAN+rVV10", "before_relaxation": {"source": "a measured one from the Crystallography Open Database", "space_group": "P2_1/c", "cell": {"a": 6.914, "b": 11.787, "c": 5.614, "beta": 100.4}, "sites": [["N", "4e", 0.1082, 0.1256, 0.1016], ["N", "4e", 0.2723, 0.6159, 0.9684], ["N", "4e", 0.3087, 0.1098, 0.1442], ["N", "4e", 0.3915, 0.1302, 0.9464], ["H", "4e", 0.1774, 0.671, 0.9673], ["H", "4e", 0.219, 0.5512, 0.9424], ["H", "4e", 0.3423, 0.6209, 0.1042], ["H", "4e", 0.3483, 0.6312, 0.865], ["O", "4e", 0.0227, 0.192, 0.9498], ["O", "4e", 0.0251, 0.073, 0.245], ["O", "4e", 0.3053, 0.1254, 0.7363], ["O", "4e", 0.4266, 0.6454, 0.4997]]}}, "values": {"formation_energy_eV_per_atom": -0.299, "energy_above_hull_meV_per_atom": 327, "cohesive_energy_eV_per_atom": 3.63, "band_gap_eV": 3.1, "gap_is_direct": true, "least_direct_gap_eV": 3.1, "density_g_per_cm3": 1.94, "volume_Å3_per_atom": 8.87, "magnetic_order": "none", "dimensions_of_bonding": 0, "is_polar": false, "nearest_neighbours_Å": {"N–H": 1.02, "N–O": 1.22, "N–N": 1.36}, "neighbours": {"N1 and N4": "2 O at 1.22 to 1.26 Å and 1 N at 1.36 Å", "N2": "4 H (1 at 1.02 and 3 at 1.03 Å)", "N3": "2 N at 1.36 Å (114° apart)", "H1, H2 and H3": "1 N at 1.02 to 1.03 Å, facing 1 O at 1.91 to 1.98 Å (N–H···O 159 to 165°)", "H4": "1 N at 1.03 Å, facing 1 O at 2.03 Å (N–H···O 161°)", "O1, O2, O3 and O4": "1 N at 1.22 to 1.26 Å"}, "lowest_mixture_of_other_formulas": [{"formula": "(H3O)NO3·2H2O", "space_group": "P2_12_12_1", "share_of_atoms": 0.467, "formation_energy_eV_per_atom": -0.889, "structure_is_from": "the Materials Project"}, {"formula": "N2", "space_group": "P4_2/mnm", "share_of_atoms": 0.267, "formation_energy_eV_per_atom": -0.047, "structure_is_from": "the Materials Project"}, {"formula": "(H3O)NO3", "space_group": "Pna2_1", "share_of_atoms": 0.267, "formation_energy_eV_per_atom": -0.743, "structure_is_from": "the Materials Project"}], "energy_above_that_mixture_meV_per_atom": 327}, "measured": ["Measured at 223 K: a = 6.914 Å, b = 11.787 Å, c = 5.614 Å and β = 100.40° (Journal of the American Chemical Society, 1997; COD 4117031). The relaxed volume is 5.4% smaller. In the measured cell, the relaxed fractional coordinates put every atom but H within 0.11 Å of its measured place, and every H within 0.22 Å. A measured place of H is often rough, above all where it was found with X-rays, which hardly see H and put it too near the atom that it is bonded to.", "Measured: density 1.82 g/cm³ (solid).", "Measured: density 1.81 g/cm³ (solid, 298 K).", "Measured: density 1.8 g/cm³ (solid).", "Measured: formation enthalpy -151 kJ/mol (solid, 298 K).", "Measured: formation enthalpy -150.6 kJ/mol (solid).", "Measured: formation enthalpy -36 kcal/mol (solid)."], "notes_on_the_results": {"notes": ["DFT reaches this structure both by itself and after a learned potential has taken the relaxation's first steps. No distortion of lower symmetry was looked for, except any that an order of spins or orbitals brings, so the crystal may be unstable against one.", "Its volume ends 5% smaller than in the measured structure from which it began. The calculation leaves out thermal and zero-point expansion.", "The strongest bonds, judged by their lengths, form separate N₃O₄ and NH₄ groups, and the shortest contact between those is H–O at 1.91 Å. Between atoms other than H it is N–O at 2.81 Å.", "No moments survive from a start with parallel spins.", "The band gap is direct, at the zone-boundary point k = (0.5, 0, 0). Here k is in the reciprocal axes of the conventional cell."]}, "run_times": {"relaxation_and_ground_state": ["The learned potential PET-MAD, first guess at the structure, which DFT may not use (48 atoms): 34 s on 4 vCPUs (AMD EPYC).", "r²SCAN+rVV10 single point, 2 runs (48 atoms, 24 k-points, spin-polarised): 6 s each on 16 vCPUs (AMD EPYC).", "r²SCAN+rVV10 relaxation, 4 runs (48 atoms): from 8 s (20 k-points, 7 steps) to 26 s (108 k-points, 2 steps) on 16 vCPUs, summing to 69 s.", "r²SCAN+rVV10 single point with band energies, 3 runs (48 atoms, 24 k-points): from 6 s (bands at 20 k-points) to 17 s (bands at 79 k-points) on 16 vCPUs, summing to 32 s.", "Together these used 32 vCPU-minutes."]}}